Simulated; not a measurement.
{"formula": "Zr5Ru4Au", "space_group": "P4/mmm", "property": "electric field gradients and quadrupole couplings", "method": {"name": "r²SCAN", "program": "dft", "known_error": "These runs use's own PAW data, which differ from the ground state's."}, "notes": ["The gradients are for atoms at rest. Vzz is the tensor's principal value of largest size. A coupling is the size of eQVzz/h, for the isotope's tabulated quadrupole moment Q (Stone, IAEA, INDC(NDS)-0833, 2021). A site's number counts its element's sites in the structure's order.", "Spin–orbit coupling is left out, which can move the gradients at and beside Au. In our tests it moved some heavy elements' by next to nothing, and Bi's in Bi₂Se₃ by over half."], "caution": "Some of these results are doubtful; see the notes after them.", "structure": {"cell": {"a": 3.243, "c": 16.983}, "sites": [["Zr", "1a", 0, 0, 0], ["Zr", "2g", 0, 0, 0.1933], ["Zr", "2g", 0, 0, 0.3871], ["Ru", "2h", 0.5, 0.5, 0.0962], ["Ru", "2h", 0.5, 0.5, 0.2899], ["Au", "1d", 0.5, 0.5, 0.5]], "relaxed_in": "r²SCAN", "starting_structure": "a calculated one from the Alexandria database"}, "values": {"sites": {"Zr1": {"Vzz_1e21_V_per_m2": -0.34, "asymmetry": 0.0, "isotope": "91Zr", "quadrupole_coupling_size_MHz": 1.46, "highest_NQR_line_MHz": 0.437}, "Zr2": {"Vzz_1e21_V_per_m2": -0.62, "asymmetry": 0.0, "isotope": "91Zr", "quadrupole_coupling_size_MHz": 2.63, "highest_NQR_line_MHz": 0.788}, "Zr3": {"Vzz_1e21_V_per_m2": null}, "Ru1": {"Vzz_1e21_V_per_m2": 0.57, "asymmetry": 0.0, "isotope": "101Ru", "quadrupole_coupling_size_MHz": 6.34, "highest_NQR_line_MHz": 1.9}, "Ru2": {"Vzz_1e21_V_per_m2": null}, "Au": {"Vzz_1e21_V_per_m2": 2.24, "asymmetry": 0.0, "Vzz_axis": "along c", "isotope": "197Au", "quadrupole_coupling_size_MHz": 29.6, "highest_NQR_line_MHz": 14.8}}}, "ground_state": {"method": "r²SCAN", "program": "dft", "energy_above_hull_meV_per_atom": 30, "magnetic_order": "none"}, "notes_on_the_results": {"notes": ["In 10²¹ V/m², Vzz comes out as +0.07 (asymmetry 0.00) at Zr3 and +0.14 (asymmetry 0.00) at Ru2. That isn't given as a value, since it changes much with the k-points.", "At Au, a coarser mesh of k-points changes the gradient by 6%.", "By Löwdin's projections in the DFT code, Au's d orbitals hold 9.57 electrons, and dxy + dx²−y² − (dxz + dyz)/2 − dz² is +0.01, with z along the axis of Vzz. These counts move charge from anions to cations, so they compare only between sites with like neighbours, and to about 0.03 electron. A positive imbalance makes Vzz more positive, but uneven p orbitals, which aren't counted, often outweigh it.", "The gradient at Au is less sure than the known error says. Those of linear gold(I) were 11 to 38% too small, and those of square-planar gold(III) up to 1.9 mm/s off, most of all where the measured one is near zero.", "At Zr1, Zr2 and Ru1, a coarser mesh of k-points may change the gradient by up to a quarter, or by 0.04 × 10²¹ V/m² where it is small."]}, "run_times": {"this_property": ["r²SCAN single point with electric field gradients (10 atoms, 2,352 k-points): 63 s on 4 vCPUs (Intel Xeon).", "r²SCAN single point with electric field gradients on a coarser k-mesh as a check (10 atoms, 1,024 k-points): 79 s on 4 vCPUs (Intel Xeon).", "r²SCAN single point (10 atoms, 484 k-points): 22 s on 4 vCPUs (AMD EPYC).", "Together these used 11 vCPU-minutes."]}}